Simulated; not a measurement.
{"formula": "MgCoGaO4", "space_group": "P4_122", "property": "lattice thermal conductivity", "of": {"temperature_K": 600}, "method": {"name": "the phonons' Boltzmann equation with three-phonon, four-phonon and isotope scattering, and wave-like tunnelling between branches, on forces from r²SCAN+U", "program": "The DFT code, phono3py 4.13 and FourPhonon 1.3, with our own scripts for the force constants", "known_error": "In our test of r²SCAN near 300 K on 44 crystals that are bonded in three dimensions, it lay typically 13% above single crystals' measured values and 50% above polycrystals', and one in ten was off by a factor of 2."}, "notes": ["The conductivity is a mean over directions, for the perfect lattice as it is at 0 K, whether or not that survives to this temperature.", "The force constants were fitted to the forces in 50 randomly displaced supercells, with Born charges found by perturbation theory with r²SCAN+U.", "The strongest bonds set the cubic forces' share, which says little of a loosely held atom.", "The carriers' medians are weighted by the heat that each mode carries, and that of the free path needn't be the product of the other two. These medians follow whichever modes still carry the heat, so more scattering can raise them.", "Branches are counted from the lowest at each wavevector.", "The phonons' mesh has 245 wavevectors, and a listed mode's share of the heat is that of all its equivalent wavevectors together. The modes nearest Γ also stand for the longer waves that the mesh misses, so their shares, and those of the lowest frequencies, depend on the mesh.", "Tunnelling between branches is in the conductivity, and is left out of the shares of the heat and of the medians.", "The crystal is taken as perfectly ordered, and any mixing of its elements on one kind of site, as in a solid solution, would usually lower the conductivity, and greatly if their masses differ widely.", "An element's sites are numbered in the order in which the structure lists them.", "Wavevectors q are in the reciprocal axes of the conventional cell.", "The remaining notes are on the crystal's structure and ground state.", "In a compound of low-spin Fe, Co or Ni without moments, the gap in r²SCAN+U can be too wide as well as too narrow."], "structure": {"cell": {"a": 5.767, "c": 8.107}, "sites": [["Mg", "4a", 0, 0.2508, 0], ["Co", "4b", 0.5, 0.252, 0], ["Ga", "4c", 0.2534, 0.2534, 0.375], ["O", "8d", 0.017, 0.2628, 0.7485], ["O", "8d", 0.2628, 0.4863, 0.9863]], "relaxed_in": "r²SCAN+U (U = 2.3 eV on Co)", "starting_structure": "a calculated one from the Open Quantum Materials Database"}, "values": {"conductivity_W_per_m_K": 22, "conductivity_by_axis_W_per_m_K": {"a": 21, "b": 21, "c": 23}, "isotopically_pure_conductivity_W_per_m_K": 22, "conductivity_in_100_nm_grains_W_per_m_K": 12, "conductivity_by_axis_within_one_100_nm_grain_W_per_m_K": {"a": 11, "b": 11, "c": 12}, "frequency_below_which_heat_is_carried_in_100_nm_grains_cm-1": {"50%": 124, "90%": 271}, "percent_of_heat_by_the_lowest_three_branches_in_100_nm_grains": 60, "lattice_thermal_diffusivity_mm2_per_s": 5.5, "isochoric_heat_capacity_MJ_per_m3_K": 3.89, "heat_carriers": {"median_free_path_nm": 75, "median_speed_km_per_s": 4.3, "median_lifetime_ps": 17, "percent_of_heat_capacity_that_carries_half_the_heat": 0.68}, "frequency_below_which_heat_is_carried_cm-1": {"50%": 95, "90%": 198}, "percent_of_heat_by_frequency_cm-1": {"0 to 50": 16, "50 to 100": 39, "100 to 150": 25, "150 to 200": 9, "200 to 250": 2, "250 to 300": 4, "over 300": 4}, "percent_of_heat_by_branch": {"1": 22, "2": 33, "3": 20, "4": 7, "5": 4, "6": 1, "7 to 84": 13}, "modes_that_carry_the_most_heat": [{"branch": 2, "at": "q = (1/7, 0, 0)", "equivalent_wavevectors": 4, "frequency_cm-1": 40, "speed_km_per_s": 4.8, "lifetime_ps": 120, "percent_of_heat": 6.0}, {"branch": 3, "at": "q = (1/7, 0, 0)", "equivalent_wavevectors": 4, "frequency_cm-1": 67, "speed_km_per_s": 8.0, "lifetime_ps": 36, "percent_of_heat": 5.1}, {"branch": 3, "at": "q = (1/7, 0, 1/5)", "equivalent_wavevectors": 8, "frequency_cm-1": 96, "speed_km_per_s": 8.0, "lifetime_ps": 18, "percent_of_heat": 4.3}, {"branch": 1, "at": "q = (0, 0, 1/5)", "equivalent_wavevectors": 2, "frequency_cm-1": 38, "speed_km_per_s": 4.8, "lifetime_ps": 120, "percent_of_heat": 3.3}, {"branch": 2, "at": "q = (1/7, 0, 1/5)", "equivalent_wavevectors": 8, "frequency_cm-1": 51, "speed_km_per_s": 4.3, "lifetime_ps": 40, "percent_of_heat": 2.8}, {"branch": 2, "at": "q = (0, 0, 1/5)", "equivalent_wavevectors": 2, "frequency_cm-1": 41, "speed_km_per_s": 4.7, "lifetime_ps": 120, "percent_of_heat": 2.8}, {"branch": 2, "at": "q = (1/7, 1/7, 1/5)", "equivalent_wavevectors": 8, "frequency_cm-1": 68, "speed_km_per_s": 4.7, "lifetime_ps": 35, "percent_of_heat": 2.6}, {"branch": 2, "at": "q = (1/7, 1/7, 0)", "equivalent_wavevectors": 4, "frequency_cm-1": 56, "speed_km_per_s": 4.7, "lifetime_ps": 51, "percent_of_heat": 2.1}], "heat_capacity_weighted_anharmonic_linewidth_percent_of_frequency": 1.0, "cubic_forces_at_classical_thermal_displacements_percent_of_harmonic": 20, "four_phonon_percent_of_heat_carrying_phonons_scattering": 5, "tunnelling_percent_of_conductivity": 4}, "ground_state": {"method": "r²SCAN+U", "program": "dft", "energy_above_hull_meV_per_atom": 0, "magnetic_order": "none"}, "notes_on_the_results": {"notes": ["The conductivity would be 5% higher without four-phonon scattering, and unchanged in the relaxation-time approximation.", "Our own correction for the longest sound waves, which phono3py's mesh samples poorly, gives 16% of the conductivity.", "The grains' walls are taken to scatter every phonon. The conductivity in grains includes 0.82 W/(m K) of tunnelling, which was calculated again with the walls' scattering added to the modes' widths. The values by axis within one grain include tunnelling.", "Tunnelling isn't calculated again for the mean values without four-phonon scattering and with one isotope of each element, but is held at 0.81 W/(m K).", "By the fitted force constants, the lowest optical mode at Γ is 155 cm⁻¹, moving the atoms mostly perpendicular to c, with 55% of its kinetic energy on Ga, 18% on O and 17% on Co; and the lowest mode of the waves that double the cell, at Z, is 96 cm⁻¹, moving the atoms mostly perpendicular to c, with 36% of its kinetic energy on Ga, 27% on O (14% on O2 and 14% on O1), 26% on Co and 11% on Mg. A mode can be low because its atoms are heavy, so these shares needn't show which atom is held most loosely.", "A separate calculation of its harmonic spectrum, by frozen waves, found no imaginary mode at its own wavevectors."]}, "run_times": {"this_property": ["Drawing of randomly displaced supercells: 3 s on 4 vCPUs (AMD EPYC).", "r²SCAN+U single point, 54 runs: from 13 s (112 atoms, 6 k-points) to 70 s (140 atoms, 2×2×2 k-mesh) on 16 vCPUs, summing to 28 min.", "r²SCAN+U DFPT permittivity and Born charges with their ground state (28 atoms, 64 k-points, further k-points of its own for the field's response): 43 s on 16 vCPUs (Intel Xeon).", "phono3py and FourPhonon, phonon Boltzmann transport with three-phonon scattering and randomly sampled four-phonon processes, after a fit of force constants to given forces (28 atoms, 245 three-phonon q-points): 4.5 min on 16 vCPUs (AMD EPYC).", "Together these used 9.0 vCPU-hours."]}}